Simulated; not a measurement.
{"formula": "Mg2Pd4AuBi", "space_group": "R-3m", "property": "plasma frequency and Fermi velocity", "method": {"name": "r²SCAN", "program": "The DFT code and BoltzTraP2 26.3.1", "known_error": "In our tests on 28 metals, its plasma frequencies missed the measured ones by 13% in the median and were mostly too high, most of all in the magnets Fe and FeSn, at 1.7 and 2.6 times the measured."}, "notes": ["BoltzTraP2 interpolated the bands from 1248 irreducible k-points. The sums over the Fermi surface are at 300 K, without spin–orbit coupling. The plasma frequency is Drude's, unscreened. All electrons are taken to have one mean free path λ, which isn't calculated. Correlations that make electrons heavier are left out."], "values": {"plasma_frequency_eV": 4.88, "rms_fermi_velocity_1e5_m_per_s": 6.65, "resistivity_times_mean_free_path_1e-16_ohm_m2": 14.3, "lowest_plasma_frequency_eV": 3.85, "highest_plasma_frequency_eV": 5.33, "resistivity_times_mean_free_path_along_best_axis_1e-16_ohm_m2": 12.3, "resistivity_times_mean_free_path_along_worst_axis_1e-16_ohm_m2": 21.3}, "structure": {"cell": {"a": 4.553, "c": 22.81}, "sites": [["Mg", "6c", 0, 0, 0.2584], ["Pd", "6c", 0, 0, 0.1217], ["Pd", "6c", 0, 0, 0.3761], ["Au", "3a", 0, 0, 0], ["Bi", "3b", 0, 0, 0.5]], "relaxed_in": "r²SCAN", "starting_structure": "a calculated one from the Alexandria database"}, "ground_state": {"method": "r²SCAN", "program": "dft", "energy_above_hull_meV_per_atom": 62, "magnetic_order": "none"}, "notes_on_the_results": {"notes": ["The plasma frequency is 5.33 eV in the ab plane and 3.85 along c, with a root mean square of 4.88. On their own k-mesh, these sums have 0.35 states per eV and atom at the Fermi level.", "The resistivity times λ is 12.3 × 10⁻¹⁶ Ω m² in the ab plane and 21.3 along c, with a harmonic mean of 14.3."]}, "run_times": {"this_property": ["r²SCAN single point with band energies (8 atoms, 392 k-points, bands at 58 k-points): 12 s on 4 vCPUs (AMD EPYC).", "r²SCAN single point with band energies, 6 runs (8 atoms, 392 k-points): from 9 s (bands at 169 k-points) to 17 s (bands at 1,248 k-points) on 16 vCPUs, summing to 84 s.", "BoltzTraP2, band interpolation and Boltzmann transport, 4 runs (8 atoms, 4 bands): from 6 s (58 irreducible k-points) to 12 s (1,248 irreducible k-points) on 4 vCPUs (AMD EPYC), summing to 33 s.", "Together these used 25 vCPU-minutes."]}}